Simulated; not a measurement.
{"formula": "Y6MgNi2", "space_group": "Immm", "property": "plasma frequency and Fermi velocity", "method": {"name": "r²SCAN", "program": "The DFT code and BoltzTraP2 26.3.1", "known_error": "In our tests on 28 metals, its plasma frequencies missed the measured ones by 13% in the median and were mostly too high, most of all in the magnets Fe and FeSn, at 1.7 and 2.6 times the measured."}, "notes": ["BoltzTraP2 interpolated the bands from 1530 irreducible k-points. The sums over the Fermi surface are at 300 K, without spin–orbit coupling. The plasma frequency is Drude's, unscreened. All electrons are taken to have one mean free path λ, which isn't calculated. Correlations that make electrons heavier are left out."], "structure": {"cell": {"a": 9.448, "b": 9.772, "c": 10.106}, "sites": [["Y", "8l", 0, 0.2021, 0.2334], ["Y", "8m", 0.309, 0, 0.3225], ["Y", "8n", 0.2885, 0.1824, 0], ["Mg", "2a", 0, 0, 0], ["Mg", "2c", 0.5, 0.5, 0], ["Ni", "4g", 0, 0.3454, 0], ["Ni", "4j", 0.5, 0, 0.1168]], "relaxed_in": "r²SCAN", "starting_structure": "a calculated one from the Alexandria database"}, "values": {"plasma_frequency_eV": 1.58, "rms_fermi_velocity_1e5_m_per_s": 1.49, "resistivity_times_mean_free_path_1e-16_ohm_m2": 32.0, "lowest_plasma_frequency_eV": 1.53, "highest_plasma_frequency_eV": 1.66, "resistivity_times_mean_free_path_along_best_axis_1e-16_ohm_m2": 30.1, "resistivity_times_mean_free_path_along_worst_axis_1e-16_ohm_m2": 34.1}, "ground_state": {"method": "r²SCAN", "program": "dft", "energy_above_hull_meV_per_atom": 15, "magnetic_order": "none"}, "notes_on_the_results": {"notes": ["The plasma frequency is 1.66 eV along a, 1.54 along b and 1.53 along c, with a root mean square of 1.58. On their own k-mesh, these sums have 1.11 states per eV and atom at the Fermi level.", "The resistivity times λ is 30.1 × 10⁻¹⁶ Ω m² along a, 32.2 along b and 34.1 along c, with a harmonic mean of 32.0."]}, "run_times": {"this_property": ["r²SCAN single point with band energies, 3 runs (18 atoms, 96 k-points): from 23 s (bands at 38 k-points) to 3.3 min (bands at 216 k-points) on 4 vCPUs, summing to 4.6 min.", "r²SCAN single point with band energies, 4 runs (18 atoms, 96 k-points): from 36 s (bands at 320 k-points) to 74 s (bands at 765 k-points) on 16 vCPUs, summing to 3.3 min.", "r²SCAN single point with band energies, 3 runs (18 atoms, 96 k-points): from 4 s (bands at 320 k-points) to 5 s (bands at 765 k-points) on one H100 GPU, summing to 13 s.", "BoltzTraP2, band interpolation and Boltzmann transport, 5 runs (18 atoms, 11 bands): from 3 s (38 irreducible k-points) to 19 s (1,530 irreducible k-points) on 4 vCPUs (AMD EPYC), summing to 35 s.", "Together these used 73 vCPU-minutes and 13 s of an H100."]}}